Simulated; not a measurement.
{"formula": "Ba2Zn2ClF7", "space_group": "P2_1/m", "property": "lattice thermal conductivity", "of": {"temperature_K": 300}, "method": {"name": "the phonons' Boltzmann equation with three-phonon, four-phonon and isotope scattering, and wave-like tunnelling between branches, on forces from r²SCAN", "program": "The DFT code, phono3py 4.13 and FourPhonon 1.3, with our own scripts for the force constants", "known_error": "In our tests near 300 K, some in PBEsol, crystals that were too anharmonic for this method or had imaginary modes came out at 0.3 to 4 times the measured value."}, "notes": ["An element's sites are numbered in the order in which the structure lists them.", "Wavevectors q are in the reciprocal axes of the conventional cell.", "The remaining notes are on the crystal's structure and ground state.", "The gap of a halide in r²SCAN is typically 25 to 35% too narrow, by our tests."], "caution": "Some of these results are doubtful; see the notes after them.", "structure": {"cell": {"a": 7.668, "b": 5.797, "c": 8.923, "beta": 106.9}, "sites": [["Ba", "2e", 0.1662, 0.25, 0.4107], ["Ba", "2e", 0.2017, 0.25, 0.9267], ["Zn", "2e", 0.6724, 0.25, 0.2662], ["Zn", "2e", 0.6851, 0.25, 0.8281], ["Cl", "2e", 0.62, 0.25, 0.5311], ["F", "2e", 0.7544, 0.25, 0.0678], ["F", "4f", 0.1271, 0.5075, 0.1587], ["F", "4f", 0.1396, 0.5014, 0.6549], ["F", "4f", 0.493, 0.0024, 0.1702]], "relaxed_in": "r²SCAN", "starting_structure": "a measured one from the Crystallography Open Database"}, "values": {"conductivity_W_per_m_K": null}, "ground_state": {"method": "r²SCAN", "program": "dft", "energy_above_hull_meV_per_atom": 0, "magnetic_order": "none"}, "notes_on_the_results": {"notes": ["The conductivity isn't settled, since at 300 K the calculated widths of its phonons are on average 11.0% of their frequencies, and we trust this perturbation theory only up to 8%. The fitted force constants give no imaginary phonon.", "The solution itself came to 0.85 W/(m K), as a mean over directions. That and the figures below may be far off, and count as no values. In our tests, crystals that were too anharmonic mostly came out at 0.4 to 0.9 times their measured conductivities, but CuI at 4 times. The force constants were fitted to the forces in 70 randomly displaced supercells, with Born charges found by perturbation theory with r²SCAN.", "By direction, the solution came to 0.61 W/(m K) along a, 1.22 along b and 0.71 along c.", "The heat capacity is 2.37 MJ/(m³ K). In displacements as large as classical thermal motion's, the cubic forces are 23% of the harmonic ones. The strongest bonds set that figure, which says little of a loosely held atom. Over all the modes, most of which carry little heat, the phonons' widths are on average 11.0% of their frequencies. Four-phonon collisions make 27% of the scattering of those that carry the heat.", "Half of the heat is carried by phonons below 55 cm⁻¹, and nine tenths below 301, in a spectrum that reaches 506. Half is carried by free paths of over 1.5 nm, in modes that hold 2.0% of the heat capacity. Half is carried by phonons that are faster than 1.9 km/s, and half by those that live longer than 0.91 ps. These medians follow whichever modes still carry the heat, so more scattering can raise them.", "By frequency, in steps of 50 cm⁻¹ from zero, the shares of the heat are 46, 25, 7, 5, 4, 4, 3 and 3%, with 3% above 400. By branch, counted from the lowest at each wavevector, the first 6 carry 21, 22, 5, 2, 5 and 4%, and the other 66 together 42%.", "These are the 8 modes with the largest shares of the heat on this mesh of 315 wavevectors, each with its number of equivalent wavevectors, its frequency, speed and lifetime, and their joint share: branch 2 at q = (0, 1/9, 0), ×2, 18 cm⁻¹, 2.8 km/s, 21 ps, 5.4%; branch 1 at q = (1/7, 1/9, 0), ×4, 22 cm⁻¹, 2.4 km/s, 9.1 ps, 3.1%; branch 1 at q = (0, 0, 1/5), ×2, 17 cm⁻¹, 2.5 km/s, 11 ps, 2.7%; branch 2 at q = (1/7, 2/9, 0), ×4, 37 cm⁻¹, 2.5 km/s, 5.3 ps, 1.6%; branch 1 at q = (0, 1/9, 1/5), ×4, 21 cm⁻¹, 2.2 km/s, 4.6 ps, 1.4%; branch 2 at q = (1/7, 1/9, 0), ×4, 23 cm⁻¹, 2.4 km/s, 4.0 ps, 1.3%; branch 1 at q = (1/7, 0, 0), ×2, 13 cm⁻¹, 1.9 km/s, 9.9 ps, 1.2%; branch 1 at q = (0, 1/9, 0), ×2, 14 cm⁻¹, 2.3 km/s, 7.0 ps, 1.2%. The modes nearest Γ also stand for the longer waves that the mesh misses, so their shares, and those of the lowest frequencies, depend on the mesh. The four-phonon rates are sampled at random, so the lifetime and share of a mode that is scattered mostly that way can be far off.", "It would be 34% higher without four-phonon scattering, the same with one isotope of each element, and 1% lower by relaxation times, which treat every collision as resisting the flow. Tunnelling between modes gives 57% of it, or 0.49 W/(m K), which is left out of the shares of the heat above. Our own correction for the longest sound waves, which phono3py's mesh samples poorly, gives 4% of the conductivity. In grains of 100 nm, whose walls scatter every phonon, it is 0.82 W/(m K), or 96% as much. That includes 0.49 W/(m K) of tunnelling, which was calculated again with the walls' scattering added to the modes' widths. Of the heat in those grains, tunnelling aside, half is carried below 60 cm⁻¹ and nine tenths below 314, and the lowest three branches carry 44%. With tunnelling, the conductivity within such a grain is 0.60 W/(m K) along a, 1.17 along b and 0.70 along c. Tunnelling isn't calculated again for the mean values without four-phonon scattering and with one isotope of each element, but is held at 0.49 W/(m K).", "By the fitted force constants, the lowest optical mode at Γ is 28 cm⁻¹, with 88% of its kinetic energy on F (77% on F4) and 10% on Zn; and the lowest mode of the waves that double the cell, at q = (0, 0, 1/2), is 23 cm⁻¹, with 88% of its kinetic energy on F (77% on F4). Under 40 cm⁻¹ the fit can be off by tens of cm⁻¹, and can hide a weak instability. A mode can be low because its atoms are heavy, so these shares needn't show which atom is held most loosely.", "At 300 K its phonons are strongly damped. Heat then also shifts their frequencies, which is left out, and can change the value by a third or more.", "In its harmonic spectrum, by frozen waves, a mode at Γ or on the zone's boundary is too soft, beside the calculation's noise, to be sure of its frequency or that it's real."]}, "run_times": {"this_property": ["Drawing of randomly displaced supercells: 4 s on 4 vCPUs (AMD EPYC).", "r²SCAN single point, 74 runs: from 7 s (96 atoms, 3 k-points) to 30 s (120 atoms, 6 k-points) on 16 vCPUs, summing to 19 min.", "r²SCAN DFPT permittivity and Born charges with their ground state (24 atoms, 24 k-points, further k-points of its own for the field's response): 23 s on 16 vCPUs (AMD EPYC).", "phono3py and FourPhonon, phonon Boltzmann transport with three-phonon scattering and randomly sampled four-phonon processes, after a fit of force constants to given forces (24 atoms, 315 three-phonon q-points): 10 min on 16 vCPUs (AMD EPYC).", "Together these used 8.1 vCPU-hours."]}}